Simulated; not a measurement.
{"material": "amorphous Lu₀.₆Sc₀.₄O₁.₅ on 4H-SiC", "family": "amorphous insulators on GaN and silicon carbide", "design": {"channel": "4H-SiC", "host": "Lu", "guest": "Sc", "share": 0.4, "nitrogen": 0}, "what": "one periodic stack of partly crystallised Lu₀.₆Sc₀.₄O₁.₅ and 4H-SiC(0001), with two interfaces", "formula": "Lu23Sc15C120H24O69Si120", "method": "Quenched from the melt with the learned potential PET-MAD, and partly relaxed in r²SCAN with the channel's inner planes held. The barriers use this stack's line-up, HSE06 edges for the channel, and dielectric-dependent PBE0 edges for the vibrating glass. The channel is two mirrored halves, whose backs are capped with hydrogen and face each other across a gap.", "check_against_measurements": {"summary": "Barriers for holes were compared with 18 photoemission values from three groups, mostly of simple oxides on GaN. A change of insulator within one group's values was 0.63 eV off, against 1.03 eV for predicting no change, but among the metal oxides alone it was hardly better than predicting no change. Barriers for electrons failed the same check (1.6 eV off, no better than no change), and oxynitrides, the interface's own dipole and the other properties are unchecked.", "properties": {"barrier for holes": {"bar": "missed, with an error in a change of 0.63 eV, where 0.5 was allowed and predicting no change gives 1.03", "least_change_taken_as_resolved": "0.65 eV"}}, "failed": {"barrier for electrons": "an error in a change of 1.63 eV, against a bar of 0.50 and 1.60 for predicting no change"}}, "known_limit": "Against 12 measured cases on GaN and SiC, ten of this method's conduction edges were within about 0.8 eV, as often high as low. MgO's was about 3 eV too low, and that of an oxide of Al and Ti 1.5 eV too high. So a change in the barrier for electrons between insulators was no better than predicting none.", "caveats": ["By our own rule, a cell is partly crystallised if its cations' strongest Bragg peak is over half a perfect crystal's. Glassy ones have 0.15 to 0.4 of it, and some lie between.", "The hybrid's gaps of these glasses can miss those of real films by about 2 eV either way. Silica's is 9.9 eV against a measured 8.9 (Afanas'ev and Stesmans, 2000), and MgO's barriers on GaN are 2.3 eV for holes and 0.1 for electrons, against a measured 1.2 and 2.8 (Supardan and colleagues, 2019)."], "quench_ps": 13.8, "partly_crystallised": true, "strongest_bragg_peak_of_the_cations": 0.505, "barriers_ev": {"electrons": 0.641, "holes": 1.985}, "r2scan_gap_at_one_k_point_ev": 2.835, "largest_force_left_ev_angstrom": 0.085, "structure_from_learned_potential": {"lattice_angstrom": [[9.228, 5.328, 0.0], [-9.228, 5.328, 0.0], [0.0, 0.0, 44.24]], "sites_fractional": [["Si", 0.0025, 0.5058, 0.6187], ["Si", 0.165, 0.8345, 0.6201], ["Si", 0.0038, 0.0072, 0.6195], ["Si", 0.1692, 0.3387, 0.6183], ["Si", 0.337, 0.6741, 0.6194], ["Si", 0.3352, 0.1709, 0.6192], ["Si", 0.5005, 0.5043, 0.6195], ["Si", 0.6697, 0.8399, 0.6192], ["Si", 0.5036, 0.0075, 0.6202], ["Si", 0.6696, 0.3404, 0.6194], ["Si", 0.8334, 0.6732, 0.6202], ["Si", 0.8338, 0.1729, 0.6192], ["C", 0.1686, 0.6707, 0.6049], ["C", 0.334, 0.0032, 0.606], ["C", 0.1699, 0.1719, 0.6051], ["C", 0.3353, 0.5052, 0.6051], ["C", 0.5031, 0.8404, 0.6057], ["C", 0.5015, 0.3373, 0.6056], ["C", 0.6667, 0.671, 0.6054], ["C", 0.8364, 0.0062, 0.6054], ["C", 0.6681, 0.173, 0.6051], ["C", 0.8354, 0.5062, 0.6056], ["C", 0.0004, 0.8384, 0.6058], ["C", 0.0016, 0.3378, 0.6053], ["Si", 0.1669, 0.6674, 0.5625], ["Si", 0.3334, 0.0004, 0.5629], ["Si", 0.1672, 0.1673, 0.5623], ["Si", 0.3337, 0.501, 0.5625], ["Si", 0.5004, 0.8346, 0.5628], ["Si", 0.5002, 0.3338, 0.5626], ["Si", 0.6666, 0.6673, 0.5627], ["Si", 0.8338, 0.0009, 0.5626], ["Si", 0.6667, 0.1676, 0.5625], ["Si", 0.8336, 0.5011, 0.5626], ["Si", 0.9998, 0.8341, 0.5629], ["Si", 0.0001, 0.334, 0.5624], ["C", 0.1667, 0.5, 0.5484], ["C", 0.3333, 0.8333, 0.5484], ["C", 0.1667, 1.0, 0.5484], ["C", 0.3333, 0.3333, 0.5484], ["C", 0.5, 0.6667, 0.5484], ["C", 0.5, 0.1667, 0.5484], ["C", 0.6667, 0.5, 0.5484], ["C", 0.8333, 0.8333, 0.5484], ["C", 0.6667, 1.0, 0.5484], ["C", 0.8333, 0.3333, 0.5484], ["C", 0.0, 0.6667, 0.5484], ["C", 0.0, 0.1667, 0.5484], ["Si", 0.1667, 0.5, 0.5056], ["Si", 0.3333, 0.8333, 0.5056], ["Si", 0.1667, 1.0, 0.5056], ["Si", 0.3333, 0.3333, 0.5056], ["Si", 0.5, 0.6667, 0.5056], ["Si", 0.5, 0.1667, 0.5056], ["Si", 0.6667, 0.5, 0.5056], ["Si", 0.8333, 0.8333, 0.5056], ["Si", 0.6667, 1.0, 0.5056], ["Si", 0.8333, 0.3333, 0.5056], ["Si", 0.0, 0.6667, 0.5056], ["Si", 0.0, 0.1667, 0.5056], ["C", 0.1667, 0.6667, 0.4914], ["C", 0.3333, 0.0, 0.4914], ["C", 0.1667, 0.1667, 0.4914], ["C", 0.3333, 0.5, 0.4914], ["C", 0.5, 0.8333, 0.4914], ["C", 0.5, 0.3333, 0.4914], ["C", 0.6667, 0.6667, 0.4914], ["C", 0.8333, 0.0, 0.4914], ["C", 0.6667, 0.1667, 0.4914], ["C", 0.8333, 0.5, 0.4914], ["C", 0.0, 0.8333, 0.4914], ["C", 0.0, 0.3333, 0.4914], ["Si", 0.1667, 0.6667, 0.4487], ["Si", 0.3333, 0.0, 0.4487], ["Si", 0.1667, 0.1667, 0.4487], ["Si", 0.3333, 0.5, 0.4487], ["Si", 0.5, 0.8333, 0.4487], ["Si", 0.5, 0.3333, 0.4487], ["Si", 0.6667, 0.6667, 0.4487], ["Si", 0.8333, 0.0, 0.4487], ["Si", 0.6667, 0.1667, 0.4487], ["Si", 0.8333, 0.5, 0.4487], ["Si", 0.0, 0.8333, 0.4487], ["Si", 0.0, 0.3333, 0.4487], ["C", 1.0, 0.5, 0.4346], ["C", 0.1667, 0.8333, 0.4346], ["C", 0.0, 0.0, 0.4346], ["C", 0.1667, 0.3333, 0.4346], ["C", 0.3333, 0.6667, 0.4346], ["C", 0.3333, 0.1667, 0.4346], ["C", 0.5, 0.5, 0.4346], ["C", 0.6667, 0.8333, 0.4346], ["C", 0.5, 1.0, 0.4346], ["C", 0.6667, 0.3333, 0.4346], ["C", 0.8333, 0.6667, 0.4346], ["C", 0.8333, 0.1667, 0.4346], ["Si", 1.0, 0.5, 0.3918], ["Si", 0.1667, 0.8333, 0.3918], ["Si", 0.0, 0.0, 0.3918], ["Si", 0.1667, 0.3333, 0.3918], ["Si", 0.3333, 0.6667, 0.3918], ["Si", 0.3333, 0.1667, 0.3918], ["Si", 0.5, 0.5, 0.3918], ["Si", 0.6667, 0.8333, 0.3918], ["Si", 0.5, 1.0, 0.3918], ["Si", 0.6667, 0.3333, 0.3918], ["Si", 0.8333, 0.6667, 0.3918], ["Si", 0.8333, 0.1667, 0.3918], ["C", 0.1667, 0.6667, 0.3775], ["C", 0.3333, 0.0, 0.3775], ["C", 0.1667, 0.1667, 0.3775], ["C", 0.3333, 0.5, 0.3775], ["C", 0.5, 0.8333, 0.3775], ["C", 0.5, 0.3333, 0.3775], ["C", 0.6667, 0.6667, 0.3775], ["C", 0.8333, 0.0, 0.3775], ["C", 0.6667, 0.1667, 0.3775], ["C", 0.8333, 0.5, 0.3775], ["C", 0.0, 0.8333, 0.3775], ["C", 0.0, 0.3333, 0.3775], ["H", 0.1667, 0.6667, 0.3533], ["H", 0.3333, 0.0, 0.3533], ["H", 0.1667, 0.1667, 0.3533], ["H", 0.3333, 0.5, 0.3533], ["H", 0.5, 0.8333, 0.3533], ["H", 0.5, 0.3333, 0.3533], ["H", 0.6667, 0.6667, 0.3533], ["H", 0.8333, 0.0, 0.3533], ["H", 0.6667, 0.1667, 0.3533], ["H", 0.8333, 0.5, 0.3533], ["H", 0.0, 0.8333, 0.3533], ["H", 0.0, 0.3333, 0.3533], ["Si", 0.9988, 0.5007, 0.9992], ["Si", 0.1617, 0.832, 0.9977], ["Si", 0.9988, 0.0014, 0.9995], ["Si", 0.166, 0.337, 0.9999], ["Si", 0.3338, 0.6713, 0.0019], ["Si", 0.3323, 0.1666, 0.9985], ["Si", 0.4973, 0.5043, 0.0], ["Si", 0.6629, 0.8319, 0.0018], ["Si", 0.5038, 0.0033, 0.9982], ["Si", 0.6652, 0.3332, 0.0013], ["Si", 0.8294, 0.6689, 0.9999], ["Si", 0.8358, 0.1677, 0.9998], ["C", 0.1638, 0.6683, 0.0138], ["C", 0.3327, 0.9995, 0.0119], ["C", 0.1666, 0.1682, 0.013], ["C", 0.3315, 0.5021, 0.0147], ["C", 0.5, 0.838, 0.015], ["C", 0.4969, 0.334, 0.0136], ["C", 0.6644, 0.6665, 0.0151], ["C", 0.8329, 0.0002, 0.0142], ["C", 0.6679, 0.1673, 0.014], ["C", 0.8326, 0.5022, 0.0136], ["C", 0.9986, 0.8349, 0.0136], ["C", 0.9994, 0.3352, 0.0143], ["Si", 0.1657, 0.6671, 0.0567], ["Si", 0.3332, 0.9997, 0.056], ["Si", 0.1668, 0.1669, 0.0565], ["Si", 0.3329, 0.5001, 0.0571], ["Si", 0.5001, 0.8347, 0.0573], ["Si", 0.499, 0.3332, 0.0567], ["Si", 0.6663, 0.6664, 0.0573], ["Si", 0.8336, 0.0001, 0.057], ["Si", 0.6668, 0.1663, 0.0568], ["Si", 0.8335, 0.5006, 0.0567], ["Si", 0.9999, 0.8337, 0.0566], ["Si", 0.9999, 0.3339, 0.0569], ["C", 0.1667, 0.5, 0.071], ["C", 0.3333, 0.8333, 0.071], ["C", 0.1667, 1.0, 0.071], ["C", 0.3333, 0.3333, 0.071], ["C", 0.5, 0.6667, 0.071], ["C", 0.5, 0.1667, 0.071], ["C", 0.6667, 0.5, 0.071], ["C", 0.8333, 0.8333, 0.071], ["C", 0.6667, 1.0, 0.071], ["C", 0.8333, 0.3333, 0.071], ["C", 0.0, 0.6667, 0.071], ["C", 0.0, 0.1667, 0.071], ["Si", 0.1667, 0.5, 0.1138], ["Si", 0.3333, 0.8333, 0.1138], ["Si", 0.1667, 1.0, 0.1138], ["Si", 0.3333, 0.3333, 0.1138], ["Si", 0.5, 0.6667, 0.1138], ["Si", 0.5, 0.1667, 0.1138], ["Si", 0.6667, 0.5, 0.1138], ["Si", 0.8333, 0.8333, 0.1138], ["Si", 0.6667, 1.0, 0.1138], ["Si", 0.8333, 0.3333, 0.1138], ["Si", 0.0, 0.6667, 0.1138], ["Si", 0.0, 0.1667, 0.1138], ["C", 0.1667, 0.6667, 0.1281], ["C", 0.3333, 0.0, 0.1281], ["C", 0.1667, 0.1667, 0.1281], ["C", 0.3333, 0.5, 0.1281], ["C", 0.5, 0.8333, 0.1281], ["C", 0.5, 0.3333, 0.1281], ["C", 0.6667, 0.6667, 0.1281], ["C", 0.8333, 0.0, 0.1281], ["C", 0.6667, 0.1667, 0.1281], ["C", 0.8333, 0.5, 0.1281], ["C", 0.0, 0.8333, 0.1281], ["C", 0.0, 0.3333, 0.1281], ["Si", 0.1667, 0.6667, 0.1708], ["Si", 0.3333, 0.0, 0.1708], ["Si", 0.1667, 0.1667, 0.1708], ["Si", 0.3333, 0.5, 0.1708], ["Si", 0.5, 0.8333, 0.1708], ["Si", 0.5, 0.3333, 0.1708], ["Si", 0.6667, 0.6667, 0.1708], ["Si", 0.8333, 0.0, 0.1708], ["Si", 0.6667, 0.1667, 0.1708], ["Si", 0.8333, 0.5, 0.1708], ["Si", 0.0, 0.8333, 0.1708], ["Si", 0.0, 0.3333, 0.1708], ["C", 1.0, 0.5, 0.1848], ["C", 0.1667, 0.8333, 0.1848], ["C", 0.0, 0.0, 0.1848], ["C", 0.1667, 0.3333, 0.1848], ["C", 0.3333, 0.6667, 0.1848], ["C", 0.3333, 0.1667, 0.1848], ["C", 0.5, 0.5, 0.1848], ["C", 0.6667, 0.8333, 0.1848], ["C", 0.5, 1.0, 0.1848], ["C", 0.6667, 0.3333, 0.1848], ["C", 0.8333, 0.6667, 0.1848], ["C", 0.8333, 0.1667, 0.1848], ["Si", 1.0, 0.5, 0.2277], ["Si", 0.1667, 0.8333, 0.2277], ["Si", 0.0, 0.0, 0.2277], ["Si", 0.1667, 0.3333, 0.2277], ["Si", 0.3333, 0.6667, 0.2277], ["Si", 0.3333, 0.1667, 0.2277], ["Si", 0.5, 0.5, 0.2277], ["Si", 0.6667, 0.8333, 0.2277], ["Si", 0.5, 1.0, 0.2277], ["Si", 0.6667, 0.3333, 0.2277], ["Si", 0.8333, 0.6667, 0.2277], ["Si", 0.8333, 0.1667, 0.2277], ["C", 0.1667, 0.6667, 0.2419], ["C", 0.3333, 0.0, 0.2419], ["C", 0.1667, 0.1667, 0.2419], ["C", 0.3333, 0.5, 0.2419], ["C", 0.5, 0.8333, 0.2419], ["C", 0.5, 0.3333, 0.2419], ["C", 0.6667, 0.6667, 0.2419], ["C", 0.8333, 0.0, 0.2419], ["C", 0.6667, 0.1667, 0.2419], ["C", 0.8333, 0.5, 0.2419], ["C", 0.0, 0.8333, 0.2419], ["C", 0.0, 0.3333, 0.2419], ["H", 0.1667, 0.6667, 0.2661], ["H", 0.3333, 0.0, 0.2661], ["H", 0.1667, 0.1667, 0.2661], ["H", 0.3333, 0.5, 0.2661], ["H", 0.5, 0.8333, 0.2661], ["H", 0.5, 0.3333, 0.2661], ["H", 0.6667, 0.6667, 0.2661], ["H", 0.8333, 0.0, 0.2661], ["H", 0.6667, 0.1667, 0.2661], ["H", 0.8333, 0.5, 0.2661], ["H", 0.0, 0.8333, 0.2661], ["H", 0.0, 0.3333, 0.2661], ["O", 0.1569, 0.3584, 0.9023], ["Lu", 0.7059, 0.2014, 0.9316], ["O", 0.683, 0.9141, 0.9101], ["Lu", 0.0027, 0.3616, 0.8694], ["O", 0.0157, 0.0294, 0.6566], ["O", 0.4927, 0.5078, 0.9633], ["O", 0.5973, 0.5271, 0.7663], ["Lu", 0.8425, 0.0342, 0.8041], ["O", 0.7986, 0.8485, 0.7165], ["O", 0.3969, 0.5204, 0.8025], ["Sc", 0.1748, 0.188, 0.6839], ["O", 0.6086, 0.2854, 0.7713], ["O", 0.173, 0.0339, 0.7163], ["O", 0.343, 0.6827, 0.9654], ["O", 0.7898, 0.9308, 0.8473], ["O", 0.8253, 0.3675, 0.7134], ["O", 0.4301, 0.309, 0.8922], ["Lu", 0.1814, 0.4429, 0.807], ["O", 0.4994, 0.5003, 0.6566], ["Lu", 0.4426, 0.8162, 0.8088], ["Lu", 0.9827, 0.8654, 0.7389], ["Lu", 0.1556, 0.9928, 0.8085], ["O", 0.8273, 0.6722, 0.657], ["O", 0.3148, 0.1893, 0.7786], ["O", 0.5095, 0.0235, 0.6572], ["Sc", 0.1808, 0.7099, 0.7427], ["O", 0.494, 0.9003, 0.8536], ["Sc", 0.9587, 0.3093, 0.7374], ["Lu", 0.5841, 0.8991, 0.7434], ["O", 0.3628, 0.6969, 0.9066], ["Lu", 0.8173, 0.8477, 0.934], ["Lu", 0.9172, 0.5996, 0.9285], ["O", 0.1704, 0.3424, 0.656], ["O", 0.3538, 0.8812, 0.7248], ["O", 0.5753, 0.2522, 0.8323], ["Lu", 0.2443, 0.7385, 0.875], ["Lu", 0.4103, 0.0553, 0.8585], ["O", 0.49, 0.6905, 0.7219], ["O", 0.6494, 0.5287, 0.8443], ["O", 0.8474, 0.1678, 0.9628], ["O", 0.7148, 0.0699, 0.7144], ["O", 0.8248, 0.175, 0.6561], ["Sc", 0.1684, 0.1886, 0.7497], ["O", 0.1572, 0.3576, 0.7626], ["O", 0.7252, 0.4205, 0.9117], ["O", 0.658, 0.3247, 0.9645], ["Lu", 0.3227, 0.9743, 0.6851], ["O", 0.0067, 0.5087, 0.6564], ["O", 0.8747, 0.7433, 0.9008], ["Sc", 0.0189, 0.1927, 0.932], ["Sc", 0.5019, 0.3485, 0.6864], ["O", 0.5005, 0.1783, 0.7073], ["Lu", 0.7542, 0.481, 0.7495], ["O", 0.5219, 0.0088, 0.9604], ["O", 0.1273, 0.8362, 0.7706], ["O", 0.1303, 0.5222, 0.7201], ["Sc", 0.1951, 0.9934, 0.9311], ["Sc", 0.6203, 0.3655, 0.8717], ["Sc", 0.681, 0.1937, 0.6863], ["O", 0.3344, 0.1651, 0.9603], ["Lu", 0.0626, 0.6743, 0.8088], ["O", 0.2694, 0.1349, 0.8436], ["Sc", 0.1805, 0.5162, 0.6783], ["O", 0.3367, 0.3385, 0.7145], ["O", 0.2679, 0.9308, 0.8967], ["O", 0.9978, 0.0053, 0.9617], ["O", 0.3337, 0.1754, 0.6574], ["Sc", 0.7015, 0.0306, 0.8715], ["Sc", 0.22, 0.2342, 0.8754], ["O", 0.6745, 0.5125, 0.7054], ["O", 0.2602, 0.8673, 0.8288], ["O", 0.0617, 0.5664, 0.9], ["O", 0.0245, 0.1865, 0.713], ["Lu", 0.8043, 0.7465, 0.8558], ["O", 0.9675, 0.6684, 0.7237], ["O", 0.2424, 0.6569, 0.7819], ["O", 0.1456, 0.829, 0.9605], ["O", 0.0028, 0.5038, 0.9619], ["O", 0.5946, 0.1476, 0.8893], ["O", 0.1606, 0.3416, 0.9628], ["O", 0.6732, 0.3489, 0.657], ["Lu", 0.1952, 0.5305, 0.9334], ["O", 0.8706, 0.2035, 0.9028], ["O", 0.9697, 0.7974, 0.8258], ["O", 0.1185, 0.2861, 0.842], ["Lu", 0.4046, 0.5162, 0.7512], ["O", 0.649, 0.8628, 0.7865], ["Sc", 0.7438, 0.2726, 0.8023], ["Lu", 0.5108, 0.3936, 0.8057], ["Lu", 0.8426, 0.0189, 0.6857], ["O", 0.494, 0.9836, 0.7785], ["O", 0.824, 0.6771, 0.9629], ["Lu", 0.508, 0.3583, 0.9378], ["O", 0.8871, 0.4822, 0.7884], ["O", 0.6519, 0.8195, 0.9651], ["O", 0.1263, 0.5607, 0.8404], ["O", 0.0096, 0.0236, 0.7757], ["O", 0.8465, 0.1994, 0.7741], ["O", 0.3365, 0.6734, 0.6562], ["O", 0.093, 0.0805, 0.9071], ["Lu", 0.4256, 0.1004, 0.7533], ["Lu", 0.6334, 0.6805, 0.6889], ["O", 0.1615, 0.8292, 0.6565], ["Sc", 0.5038, 0.8314, 0.9366], ["Sc", 0.8731, 0.5497, 0.6853], ["O", 0.68, 0.8472, 0.6562], ["O", 0.8175, 0.2008, 0.8376]]}, "structure_after_r2scan": {"lattice_angstrom": [[9.228, 5.328, 0.0], [-9.228, 5.328, 0.0], [0.0, 0.0, 44.24]], "sites_fractional": [["Si", 0.0018, 0.5017, 0.6189], ["Si", 0.1629, 0.8301, 0.6198], ["Si", 0.0019, 0.0024, 0.6194], ["Si", 0.1676, 0.3341, 0.6185], ["Si", 0.3351, 0.6699, 0.6195], ["Si", 0.3333, 0.1659, 0.6192], ["Si", 0.4984, 0.4993, 0.6196], ["Si", 0.6674, 0.8345, 0.6193], ["Si", 0.5015, 0.0027, 0.6198], ["Si", 0.6683, 0.3356, 0.6195], ["Si", 0.8317, 0.6684, 0.6204], ["Si", 0.8323, 0.168, 0.6193], ["C", 0.1672, 0.6671, 0.6049], ["C", 0.3323, 0.9991, 0.6058], ["C", 0.1685, 0.168, 0.6051], ["C", 0.3337, 0.5014, 0.6052], ["C", 0.5015, 0.8361, 0.6057], ["C", 0.5002, 0.3331, 0.6057], ["C", 0.6651, 0.6664, 0.6055], ["C", 0.8345, 0.0018, 0.6055], ["C", 0.667, 0.169, 0.6052], ["C", 0.8345, 0.5022, 0.6058], ["C", 0.9984, 0.8342, 0.6058], ["C", 0.0003, 0.3338, 0.6054], ["Si", 0.1667, 0.6667, 0.5625], ["Si", 0.333, 0.9996, 0.5629], ["Si", 0.167, 0.1667, 0.5624], ["Si", 0.3335, 0.5003, 0.5626], ["Si", 0.5001, 0.8338, 0.5628], ["Si", 0.5, 0.333, 0.5627], ["Si", 0.6663, 0.6665, 0.5628], ["Si", 0.8334, 0.0001, 0.5627], ["Si", 0.6665, 0.167, 0.5626], ["Si", 0.8336, 0.5004, 0.5628], ["Si", 0.9994, 0.8332, 0.5629], ["Si", 0.9999, 0.3333, 0.5625], ["C", 0.1667, 0.5, 0.5484], ["C", 0.3333, 0.8333, 0.5484], ["C", 0.1667, 1.0, 0.5484], ["C", 0.3333, 0.3333, 0.5484], ["C", 0.5, 0.6667, 0.5484], ["C", 0.5, 0.1667, 0.5484], ["C", 0.6667, 0.5, 0.5484], ["C", 0.8333, 0.8333, 0.5484], ["C", 0.6667, 1.0, 0.5484], ["C", 0.8333, 0.3333, 0.5484], ["C", 0.0, 0.6667, 0.5484], ["C", 0.0, 0.1667, 0.5484], ["Si", 0.1667, 0.5, 0.5056], ["Si", 0.3333, 0.8333, 0.5056], ["Si", 0.1667, 1.0, 0.5056], ["Si", 0.3333, 0.3333, 0.5056], ["Si", 0.5, 0.6667, 0.5056], ["Si", 0.5, 0.1667, 0.5056], ["Si", 0.6667, 0.5, 0.5056], ["Si", 0.8333, 0.8333, 0.5056], ["Si", 0.6667, 1.0, 0.5056], ["Si", 0.8333, 0.3333, 0.5056], ["Si", 0.0, 0.6667, 0.5056], ["Si", 0.0, 0.1667, 0.5056], ["C", 0.1667, 0.6667, 0.4914], ["C", 0.3333, 0.0, 0.4914], ["C", 0.1667, 0.1667, 0.4914], ["C", 0.3333, 0.5, 0.4914], ["C", 0.5, 0.8333, 0.4914], ["C", 0.5, 0.3333, 0.4914], ["C", 0.6667, 0.6667, 0.4914], ["C", 0.8333, 0.0, 0.4914], ["C", 0.6667, 0.1667, 0.4914], ["C", 0.8333, 0.5, 0.4914], ["C", 0.0, 0.8333, 0.4914], ["C", 0.0, 0.3333, 0.4914], ["Si", 0.1667, 0.6667, 0.4487], ["Si", 0.3333, 0.0, 0.4487], ["Si", 0.1667, 0.1667, 0.4487], ["Si", 0.3333, 0.5, 0.4487], ["Si", 0.5, 0.8333, 0.4487], ["Si", 0.5, 0.3333, 0.4487], ["Si", 0.6667, 0.6667, 0.4487], ["Si", 0.8333, 0.0, 0.4487], ["Si", 0.6667, 0.1667, 0.4487], ["Si", 0.8333, 0.5, 0.4487], ["Si", 0.0, 0.8333, 0.4487], ["Si", 0.0, 0.3333, 0.4487], ["C", 1.0, 0.5, 0.4346], ["C", 0.1667, 0.8333, 0.4346], ["C", 0.0, 0.0, 0.4346], ["C", 0.1667, 0.3333, 0.4346], ["C", 0.3333, 0.6667, 0.4346], ["C", 0.3333, 0.1667, 0.4346], ["C", 0.5, 0.5, 0.4346], ["C", 0.6667, 0.8333, 0.4346], ["C", 0.5, 1.0, 0.4346], ["C", 0.6667, 0.3333, 0.4346], ["C", 0.8333, 0.6667, 0.4346], ["C", 0.8333, 0.1667, 0.4346], ["Si", 1.0, 0.5, 0.3918], ["Si", 0.1667, 0.8333, 0.3918], ["Si", 0.0, 0.0, 0.3918], ["Si", 0.1667, 0.3333, 0.3918], ["Si", 0.3333, 0.6667, 0.3918], ["Si", 0.3333, 0.1667, 0.3918], ["Si", 0.5, 0.5, 0.3918], ["Si", 0.6667, 0.8333, 0.3918], ["Si", 0.5, 1.0, 0.3918], ["Si", 0.6667, 0.3333, 0.3918], ["Si", 0.8333, 0.6667, 0.3918], ["Si", 0.8333, 0.1667, 0.3918], ["C", 0.1667, 0.6667, 0.3775], ["C", 0.3333, 0.0, 0.3775], ["C", 0.1667, 0.1667, 0.3775], ["C", 0.3333, 0.5, 0.3775], ["C", 0.5, 0.8333, 0.3775], ["C", 0.5, 0.3333, 0.3775], ["C", 0.6667, 0.6667, 0.3775], ["C", 0.8333, 0.0, 0.3775], ["C", 0.6667, 0.1667, 0.3775], ["C", 0.8333, 0.5, 0.3775], ["C", 0.0, 0.8333, 0.3775], ["C", 0.0, 0.3333, 0.3775], ["H", 0.1667, 0.6667, 0.3533], ["H", 0.3333, 0.0, 0.3533], ["H", 0.1667, 0.1667, 0.3533], ["H", 0.3333, 0.5, 0.3533], ["H", 0.5, 0.8333, 0.3533], ["H", 0.5, 0.3333, 0.3533], ["H", 0.6667, 0.6667, 0.3533], ["H", 0.8333, 0.0, 0.3533], ["H", 0.6667, 0.1667, 0.3533], ["H", 0.8333, 0.5, 0.3533], ["H", 0.0, 0.8333, 0.3533], ["H", 0.0, 0.3333, 0.3533], ["Si", 0.0002, 0.4982, 0.9996], ["Si", 0.1624, 0.8296, 0.9982], ["Si", 0.9976, 0.9978, 0.0], ["Si", 0.1659, 0.3326, 0.0004], ["Si", 0.3336, 0.6675, 0.0018], ["Si", 0.3322, 0.1631, 0.9988], ["Si", 0.498, 0.5016, 0.9998], ["Si", 0.6643, 0.8292, 0.0017], ["Si", 0.5036, 0.9988, 0.9981], ["Si", 0.6663, 0.3301, 0.0012], ["Si", 0.8303, 0.665, 1.0], ["Si", 0.8363, 0.1651, 0.0001], ["C", 0.1649, 0.6661, 0.014], ["C", 0.3336, 0.997, 0.0121], ["C", 0.1666, 0.1647, 0.0133], ["C", 0.3319, 0.499, 0.0146], ["C", 0.5003, 0.8342, 0.0148], ["C", 0.4978, 0.3316, 0.0134], ["C", 0.6653, 0.6639, 0.015], ["C", 0.8325, 0.9978, 0.0145], ["C", 0.6677, 0.1641, 0.0139], ["C", 0.8332, 0.499, 0.0137], ["C", 0.9985, 0.8318, 0.0137], ["C", 1.0, 0.3326, 0.0145], ["Si", 0.1659, 0.6667, 0.0567], ["Si", 0.3335, 0.9992, 0.056], ["Si", 0.1668, 0.1661, 0.0565], ["Si", 0.333, 0.4995, 0.057], ["Si", 0.5001, 0.8341, 0.0571], ["Si", 0.4991, 0.3329, 0.0565], ["Si", 0.6664, 0.6658, 0.0572], ["Si", 0.8332, 0.9996, 0.057], ["Si", 0.6667, 0.1656, 0.0567], ["Si", 0.8336, 0.5, 0.0567], ["Si", 0.9997, 0.833, 0.0566], ["Si", 0.9999, 0.3334, 0.0569], ["C", 0.1667, 0.5, 0.071], ["C", 0.3333, 0.8333, 0.071], ["C", 0.1667, 1.0, 0.071], ["C", 0.3333, 0.3333, 0.071], ["C", 0.5, 0.6667, 0.071], ["C", 0.5, 0.1667, 0.071], ["C", 0.6667, 0.5, 0.071], ["C", 0.8333, 0.8333, 0.071], ["C", 0.6667, 1.0, 0.071], ["C", 0.8333, 0.3333, 0.071], ["C", 0.0, 0.6667, 0.071], ["C", 0.0, 0.1667, 0.071], ["Si", 0.1667, 0.5, 0.1138], ["Si", 0.3333, 0.8333, 0.1138], ["Si", 0.1667, 1.0, 0.1138], ["Si", 0.3333, 0.3333, 0.1138], ["Si", 0.5, 0.6667, 0.1138], ["Si", 0.5, 0.1667, 0.1138], ["Si", 0.6667, 0.5, 0.1138], ["Si", 0.8333, 0.8333, 0.1138], ["Si", 0.6667, 1.0, 0.1138], ["Si", 0.8333, 0.3333, 0.1138], ["Si", 0.0, 0.6667, 0.1138], ["Si", 0.0, 0.1667, 0.1138], ["C", 0.1667, 0.6667, 0.1281], ["C", 0.3333, 0.0, 0.1281], ["C", 0.1667, 0.1667, 0.1281], ["C", 0.3333, 0.5, 0.1281], ["C", 0.5, 0.8333, 0.1281], ["C", 0.5, 0.3333, 0.1281], ["C", 0.6667, 0.6667, 0.1281], ["C", 0.8333, 0.0, 0.1281], ["C", 0.6667, 0.1667, 0.1281], ["C", 0.8333, 0.5, 0.1281], ["C", 0.0, 0.8333, 0.1281], ["C", 0.0, 0.3333, 0.1281], ["Si", 0.1667, 0.6667, 0.1708], ["Si", 0.3333, 0.0, 0.1708], ["Si", 0.1667, 0.1667, 0.1708], ["Si", 0.3333, 0.5, 0.1708], ["Si", 0.5, 0.8333, 0.1708], ["Si", 0.5, 0.3333, 0.1708], ["Si", 0.6667, 0.6667, 0.1708], ["Si", 0.8333, 0.0, 0.1708], ["Si", 0.6667, 0.1667, 0.1708], ["Si", 0.8333, 0.5, 0.1708], ["Si", 0.0, 0.8333, 0.1708], ["Si", 0.0, 0.3333, 0.1708], ["C", 1.0, 0.5, 0.1848], ["C", 0.1667, 0.8333, 0.1848], ["C", 0.0, 0.0, 0.1848], ["C", 0.1667, 0.3333, 0.1848], ["C", 0.3333, 0.6667, 0.1848], ["C", 0.3333, 0.1667, 0.1848], ["C", 0.5, 0.5, 0.1848], ["C", 0.6667, 0.8333, 0.1848], ["C", 0.5, 1.0, 0.1848], ["C", 0.6667, 0.3333, 0.1848], ["C", 0.8333, 0.6667, 0.1848], ["C", 0.8333, 0.1667, 0.1848], ["Si", 1.0, 0.5, 0.2277], ["Si", 0.1667, 0.8333, 0.2277], ["Si", 0.0, 0.0, 0.2277], ["Si", 0.1667, 0.3333, 0.2277], ["Si", 0.3333, 0.6667, 0.2277], ["Si", 0.3333, 0.1667, 0.2277], ["Si", 0.5, 0.5, 0.2277], ["Si", 0.6667, 0.8333, 0.2277], ["Si", 0.5, 1.0, 0.2277], ["Si", 0.6667, 0.3333, 0.2277], ["Si", 0.8333, 0.6667, 0.2277], ["Si", 0.8333, 0.1667, 0.2277], ["C", 0.1667, 0.6667, 0.2419], ["C", 0.3333, 0.0, 0.2419], ["C", 0.1667, 0.1667, 0.2419], ["C", 0.3333, 0.5, 0.2419], ["C", 0.5, 0.8333, 0.2419], ["C", 0.5, 0.3333, 0.2419], ["C", 0.6667, 0.6667, 0.2419], ["C", 0.8333, 0.0, 0.2419], ["C", 0.6667, 0.1667, 0.2419], ["C", 0.8333, 0.5, 0.2419], ["C", 0.0, 0.8333, 0.2419], ["C", 0.0, 0.3333, 0.2419], ["H", 0.1667, 0.6667, 0.2661], ["H", 0.3333, 0.0, 0.2661], ["H", 0.1667, 0.1667, 0.2661], ["H", 0.3333, 0.5, 0.2661], ["H", 0.5, 0.8333, 0.2661], ["H", 0.5, 0.3333, 0.2661], ["H", 0.6667, 0.6667, 0.2661], ["H", 0.8333, 0.0, 0.2661], ["H", 0.6667, 0.1667, 0.2661], ["H", 0.8333, 0.5, 0.2661], ["H", 0.0, 0.8333, 0.2661], ["H", 0.0, 0.3333, 0.2661], ["O", 0.1529, 0.3385, 0.903], ["Lu", 0.701, 0.1855, 0.9316], ["O", 0.6766, 0.8855, 0.9088], ["Lu", 0.9965, 0.3379, 0.8702], ["O", 0.0125, 0.0209, 0.6566], ["O", 0.4935, 0.5032, 0.9629], ["O", 0.5874, 0.5002, 0.7664], ["Lu", 0.834, 0.0086, 0.8028], ["O", 0.7976, 0.8355, 0.7159], ["O", 0.389, 0.4929, 0.8037], ["Sc", 0.1709, 0.1772, 0.6837], ["O", 0.6034, 0.2623, 0.7714], ["O", 0.1718, 0.0191, 0.7164], ["O", 0.3403, 0.6748, 0.9652], ["O", 0.787, 0.9086, 0.8463], ["O", 0.8211, 0.351, 0.7132], ["O", 0.423, 0.2852, 0.8933], ["Lu", 0.1739, 0.4163, 0.8078], ["O", 0.4955, 0.4905, 0.6568], ["Lu", 0.4372, 0.7923, 0.8081], ["Lu", 0.9808, 0.8476, 0.7379], ["Lu", 0.1498, 0.9691, 0.809], ["O", 0.823, 0.6622, 0.6574], ["O", 0.3078, 0.1662, 0.779], ["O", 0.5056, 0.0157, 0.6568], ["Sc", 0.1771, 0.6912, 0.7425], ["O", 0.4908, 0.8756, 0.8529], ["Sc", 0.9567, 0.2953, 0.7376], ["Lu", 0.5743, 0.8794, 0.7421], ["O", 0.3603, 0.6765, 0.9064], ["Lu", 0.8208, 0.8364, 0.9338], ["Lu", 0.908, 0.5781, 0.9282], ["O", 0.1693, 0.3348, 0.6562], ["O", 0.3491, 0.8622, 0.7241], ["O", 0.5702, 0.2272, 0.832], ["Lu", 0.2396, 0.7147, 0.8749], ["Lu", 0.4083, 0.0306, 0.8576], ["O", 0.483, 0.6693, 0.7217], ["O", 0.6421, 0.5023, 0.8447], ["O", 0.848, 0.1651, 0.9631], ["O", 0.7024, 0.0498, 0.7133], ["O", 0.8234, 0.1663, 0.6563], ["Sc", 0.1628, 0.1683, 0.7498], ["O", 0.1502, 0.3362, 0.7631], ["O", 0.7211, 0.3969, 0.9108], ["O", 0.6611, 0.3206, 0.9642], ["Lu", 0.3195, 0.962, 0.6848], ["O", 0.0069, 0.5015, 0.6566], ["O", 0.8663, 0.7206, 0.9005], ["Sc", 0.0179, 0.1777, 0.9333], ["Sc", 0.4971, 0.3356, 0.6861], ["O", 0.4964, 0.166, 0.7074], ["Lu", 0.7461, 0.4573, 0.749], ["O", 0.5213, 0.9995, 0.9601], ["O", 0.1226, 0.8147, 0.7706], ["O", 0.1274, 0.5037, 0.7205], ["Sc", 0.2061, 0.9844, 0.9307], ["Sc", 0.6112, 0.3384, 0.8719], ["Sc", 0.6761, 0.1799, 0.6858], ["O", 0.335, 0.1598, 0.9605], ["Lu", 0.0574, 0.6501, 0.8081], ["O", 0.2666, 0.1127, 0.844], ["Sc", 0.1805, 0.5074, 0.6783], ["O", 0.3317, 0.3226, 0.7151], ["O", 0.267, 0.9093, 0.8963], ["O", 0.9928, 0.9989, 0.9624], ["O", 0.331, 0.166, 0.6575], ["Sc", 0.6985, 0.0068, 0.8714], ["Sc", 0.2143, 0.2106, 0.8761], ["O", 0.6699, 0.4988, 0.7057], ["O", 0.2554, 0.8431, 0.8284], ["O", 0.0556, 0.5456, 0.9001], ["O", 0.0197, 0.1709, 0.7133], ["Lu", 0.7965, 0.7218, 0.8557], ["O", 0.9633, 0.6489, 0.7236], ["O", 0.24, 0.6335, 0.7813], ["O", 0.1497, 0.8278, 0.961], ["O", 0.0057, 0.5005, 0.9623], ["O", 0.5896, 0.1225, 0.889], ["O", 0.1609, 0.3324, 0.9633], ["O", 0.6716, 0.3407, 0.6573], ["Lu", 0.1919, 0.5154, 0.934], ["O", 0.8648, 0.1774, 0.9031], ["O", 0.9644, 0.7705, 0.8262], ["O", 0.1127, 0.2623, 0.843], ["Lu", 0.3975, 0.4972, 0.7517], ["O", 0.6403, 0.8382, 0.7852], ["Sc", 0.7405, 0.2503, 0.8019], ["Lu", 0.5017, 0.3663, 0.8058], ["Lu", 0.8384, 0.0064, 0.6853], ["O", 0.4855, 0.961, 0.7781], ["O", 0.8256, 0.6676, 0.9627], ["Lu", 0.5073, 0.3503, 0.9383], ["O", 0.8852, 0.4585, 0.7867], ["O", 0.6566, 0.8179, 0.965], ["O", 0.1171, 0.536, 0.8404], ["O", 0.004, 0.0003, 0.7758], ["O", 0.84, 0.1753, 0.7735], ["O", 0.3331, 0.6675, 0.6564], ["O", 0.0878, 0.0581, 0.9081], ["Lu", 0.4186, 0.0801, 0.7528], ["Lu", 0.6316, 0.6676, 0.6885], ["O", 0.1573, 0.8231, 0.6563], ["Sc", 0.502, 0.8163, 0.9364], ["Sc", 0.8663, 0.5342, 0.6847], ["O", 0.6758, 0.8365, 0.6563], ["O", 0.814, 0.1793, 0.8374]]}, "definitions": "The barrier for holes is the channel's valence edge less the insulator's, and that for electrons is the insulator's conduction edge less the channel's. By our own rule, the glass's valence edge passes over one filled level for every 20 anions, which in oxides usually puts it 0.2 to 0.7 eV under the highest, and with nitrogen can put it further. Its conduction edge passes over up to as many empty levels that are spread over fewer than ten atoms.", "run_times": ["r²SCAN and HSE06 on the channel's crystal (8 atoms): 8 s on 16 vCPUs (Intel Xeon).", "melt, quench and vibrations of the glass with PET-MAD, 6 runs (100 atoms): 1,513 to 2,542 s each on 4 vCPUs (AMD EPYC).", "r²SCAN relaxation of the glass in the DFT code, 6 runs (100 atoms): 186 to 622 s each on 16 vCPUs (AMD EPYC, Intel Xeon).", "levels of the glass in the DFT code, once with HSE06 and twice with dielectric-dependent PBE0, 6 runs (100 atoms): 403 to 623 s each on 16 vCPUs (AMD EPYC).", "melt and quench of the insulator on the channel with PET-MAD, 10 runs (275 atoms): 1,389 to 2,913 s each on 16 vCPUs (AMD EPYC).", "r²SCAN relaxation of the stack in the DFT code, 10 runs (371 atoms): 199 to 428 s each on 16 vCPUs (AMD EPYC, Intel Xeon)."]}